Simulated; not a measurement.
{"formula": "BaSn3Sb2", "space_group": "C2/m", "property": "orbital make-up of the electronic states", "method": {"name": "r²SCAN+rVV10, with Löwdin's projections of the states", "program": "our DFT code", "known_error": "In our tests on 61 crystals, our DFT code and VASP agreed within 0.05 eV on a centre and 1 point on a share nine times in ten, but another choice of orbitals often changes a share by 10 to 60% of itself, and typically moves a centre by 0.1 eV, or by 0.3 for an early metal's d and 0.7 for a metal's p."}, "notes": ["Our DFT code projects the states on free atoms' orbitals, made orthogonal by Löwdin's method, and our own script averages over energy, so counts and shares are approximate.", "A shell's centre is the mean energy of the middle 80% of its filled states, over all its element's atoms, and its marks are the means around their 10% and 90% points. Its count includes its share of the bonds, so a formally empty shell has one too.", "Energies are from the Fermi level, and states are counted down to −17 eV. A shell may have gaps between its marks, so its centre is a mean and needn't be a level. Weight in a distant band can pull a mark far out, and the centre too.", "Densities of states are of both spins, and are converged to about 5%, except beside narrow peaks and in dips. Those at the Fermi level are averaged over about 0.1 eV, so beside a steep edge they take in its tail.", "The rest of the states lies in shells that aren't named, such as most elements' outer s, or in no orbital, as between the atoms. Most metals' empty p shells aren't projected on, so their neighbours' counts and shares take in part of that weight.", "The empty d shell of Ba is projected on for the shares, and not for the counts.", "The d shell of Ba is wide enough to take in part of the neighbours' states, so its weight at the Fermi level can be too high.", "These states are calculated without spin–orbit coupling, which would split Ba 5p, Sb 5p and Sn 5p."], "caution": "The crystal's structure or ground state is in some doubt; see the notes after the results.", "values": {"filled_shells": {"Ba 5p": {"electrons_per_atom": 6.0, "centre_eV": -14.26, "lower_mark_eV": -14.4, "upper_mark_eV": -14.0}, "Sn 5s": {"electrons_per_atom": 1.6, "centre_eV": -6.8, "lower_mark_eV": -10.2, "upper_mark_eV": -1.8}, "Sn 5p": {"electrons_per_atom": 2.4, "centre_eV": -3.17, "lower_mark_eV": null, "upper_mark_eV": -0.7}, "Sb 5s": {"electrons_per_atom": 1.7, "centre_eV": -9.22, "lower_mark_eV": -10.8, "upper_mark_eV": -5.0}, "Sb 5p": {"electrons_per_atom": 3.8, "centre_eV": -2.58, "lower_mark_eV": -6.2, "upper_mark_eV": -0.8}}, "states_at_the_fermi_level_per_eV_per_atom": 0.38, "mean_states_per_eV_per_atom_in_ranges_from_the_fermi_level": {"−1.5 to 0 eV": 0.48, "−0.3 to 0 eV": 0.42, "0 to 0.3 eV": 0.3, "0 to 1.5 eV": 0.48}, "shares_at_the_fermi_level_percent": {"Sn 5p": 45, "Sb 5p": 29, "Sn 5s": 11, "Ba 5d": 11, "Sb 5s": 1, "the rest": 3}, "states_at_the_fermi_level_per_eV_per_atom_of_its_element": {"Ba 5d": 0.25, "Sn 5s": 0.084, "Sn 5p": 0.34, "Sb 5s": 0.016, "Sb 5p": 0.32}}, "structure": {"cell": {"a": 19.251, "b": 4.32, "c": 9.641, "beta": 106.97}, "sites": [["Ba", "4i", 0.1191, 0, 0.0776], ["Sn", "4i", 0.0576, 0, 0.4112], ["Sn", "4i", 0.2998, 0, 0.5866], ["Sn", "4i", 0.3623, 0, 0.3212], ["Sb", "4i", 0.2286, 0, 0.8313], ["Sb", "4i", 0.5131, 0, 0.7928]], "relaxed_in": "r²SCAN+rVV10", "starting_structure": "a calculated one from the Alexandria database"}, "ground_state": {"method": "r²SCAN+rVV10", "program": "our DFT code", "energy_above_hull_meV_per_atom": 79, "magnetic_order": "none"}, "notes_on_the_results": {"notes": ["Part of Sn 5p lies far down, among the s bands, which pull its lower mark down to −8.8 eV, so that isn't given as a value.", "Within 1.5 eV of the Fermi level the density of states, per eV and atom and averaged over about 0.1 eV, is highest (0.96) at the upper end of that range. Within 1.5 eV of the Fermi level it is lowest (0.17) at +0.35 eV.", "The remaining notes are on the crystal's structure and ground state.", "The crystal's relaxation moved far from the starting structure."]}, "run_times": {"this_property": ["Our DFT code, r²SCAN+rVV10 single point with density of states, 2 runs (12 atoms, 324 k-points, 1,792-point k-mesh for the density of states): 99 s to 3.1 min each on 16 vCPUs.", "Of these, the runs added for the analysis of the shells (methods run: r²SCAN+rVV10) used 26 vCPU-minutes.", "Of these, the runs added for the analysis of the Fermi level (methods run: r²SCAN+rVV10) used 50 vCPU-minutes.", "A calculation may also rest on runs that weren't added for it."]}}